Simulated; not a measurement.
{"formula": "TaNbVW", "space_group": "Pmmm", "property": "relaxed structure and formation energy", "method": {"name": "r²SCAN", "program": "dft", "known_error": "On magnetic metals in our tests, it missed measured formation enthalpies by 0.08 eV per atom and volumes by 2% on average. Its competing phases and elements may have used any of our builds. Put on one zero, their energies agreed within 0.13 meV per atom in nine of ten, but about one magnetic run in fifty ended in another state."}, "notes": ["A learned potential took the relaxation's first steps, and DFT finished it. No distortion of lower symmetry was looked for, except any that an order of spins or orbitals brings, so the crystal may be unstable against one.", "The values with spin–orbit coupling rest on a further run, with no atom moved and the spins started along c. All the others leave it out.", "The hull is built from a list of measured and predicted phases of these elements, in the same method. Most of those were relaxed by a learned potential and then loosely by DFT, which in a few left the potential's cell as it was.", "In our tests the cohesive energies of 22 transition metals missed by 0.4 eV per atom on average, and a compound carries its elements' errors in proportion.", "The states at the Fermi level are averaged over about 0.1 eV.", "The formation energy is relative to bcc Ta, bcc Nb, bcc V and bcc W.", "Our list of phases has no other structure of this formula, so none was compared.", "r²SCAN can give a metal moments that are too large, or that the real one lacks, and can choose the wrong order."], "values": {"formation_energy_eV_per_atom": -0.036, "energy_above_hull_meV_per_atom": 79, "cohesive_energy_eV_per_atom": 6.79, "band_gap_eV": 0.0, "states_at_fermi_level_per_eV_per_atom": 0.74, "unenhanced_sommerfeld_coefficient_mJ_per_K2_per_mol_of_atoms": 1.75, "density_g_per_cm3": 12.76, "volume_Å3_per_atom": 16.55, "magnetic_order": "antiferromagnetic", "kind_of_order_is_decided_in_this_method": true, "net_moment_μB_per_formula_unit": 0.0, "formation_energy_with_spin_orbit_eV_per_atom": -0.033, "band_gap_with_spin_orbit_eV": 0.0, "states_at_fermi_level_with_spin_orbit_per_eV_per_atom": 0.76, "dimensions_of_bonding": 3, "is_polar": false, "nearest_neighbours_Å": {"Nb–V": 2.78, "Ta–W": 2.78}, "neighbours": {"Ta": "4 W at 2.78 Å, 4 V at 2.78 Å, 4 Nb at 3.21 Å and 2 Ta at 3.21 Å", "Nb": "4 V at 2.78 Å, 4 W at 2.78 Å, 4 Ta at 3.21 Å and 2 Nb at 3.21 Å", "V": "4 Nb at 2.78 Å, 4 Ta at 2.78 Å, 4 W at 3.21 Å and 2 V at 3.21 Å", "W": "4 Ta at 2.78 Å, 4 Nb at 2.78 Å, 4 V at 3.21 Å and 2 W at 3.21 Å"}, "lowest_mixture_of_other_formulas": [{"formula": "Ta2V3W", "space_group": "R-3m", "share_of_atoms": 0.5, "formation_energy_eV_per_atom": -0.171, "structure_is_from": "Alexandria"}, {"formula": "TaW2", "space_group": "I4/mmm", "share_of_atoms": 0.25, "formation_energy_eV_per_atom": -0.119, "structure_is_from": "OQMD"}, {"formula": "Nb", "share_of_atoms": 0.25}], "energy_above_that_mixture_meV_per_atom": 79}, "measured": ["Measured on NbTaVW (Im-3m): density 12.65 g/cm³ (polycrystal, as-cast)."], "structure": {"cell": {"a": 3.213, "b": 4.534, "c": 4.543}, "sites": [["Ta", "1a", 0, 0, 0], ["Nb", "1g", 0, 0.5, 0.5], ["V", "1d", 0.5, 0, 0.5], ["W", "1f", 0.5, 0.5, 0]], "relaxed_in": "r²SCAN", "before_relaxation": {"source": "a calculated one from the Alexandria database", "space_group": "Pmmm", "cell": {"a": 3.223, "b": 4.517, "c": 4.554}, "sites": [["Ta", "1a", 0, 0, 0], ["Nb", "1g", 0, 0.5, 0.5], ["V", "1d", 0.5, 0, 0.5], ["W", "1f", 0.5, 0.5, 0]]}}, "run_times": {"relaxation_and_ground_state": ["The learned potential PET-OMat, first guess at the structure, which DFT may not use (4 atoms): 6 s on 4 vCPUs (AMD EPYC).", "r²SCAN single point, 13 runs: from 10 s (4 atoms, 128 k-points, spin-polarised) to 30 s (8 atoms, 240 k-points, spin-polarised, light settings) on 4 vCPUs (Intel Xeon), summing to 4.2 min.", "r²SCAN single point, 4 runs (spin-polarised): from 4 s (16 atoms, 120 k-points, light settings) to 75 s (16 atoms, 864 k-points) on 16 vCPUs, summing to 2.4 min.", "r²SCAN relaxation, 5 runs (spin-polarised): from 9 s (4 atoms, 560 k-points, 5 steps) to 94 s (16 atoms, 864 k-points, 4 steps) on 16 vCPUs, summing to 2.6 min.", "r²SCAN single point with band energies (16 atoms, 864 k-points, bands at 156 k-points, spin-polarised): 2.0 min on 16 vCPUs (Intel Xeon).", "r²SCAN single point with density of states (16 atoms, 105 k-points, 840-point k-mesh for the density of states, spin-polarised): 47 s on 16 vCPUs (Intel Xeon).", "r²SCAN+SOC single point with density of states (16 atoms, 105 k-points, 840-point k-mesh for the density of states): 58 s on 16 vCPUs (AMD EPYC).", "Together these used 2.6 vCPU-hours."]}}